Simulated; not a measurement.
{"formula": "BaAg2GeF8", "space_group": "P2/m", "property": "effective masses", "method": {"name": "r²SCAN without spin–orbit coupling or phonons, as the bare bands' conductivity masses, averaged over each edge's carriers at 300 K", "program": "The DFT code and BoltzTraP2 26.3.1", "known_error": "We have no test on bands as narrow as its holes', whose masses depend strongly on the functional, and whose real carriers often hop as small polarons, while in our tests the electrons' masses of 12 semiconductors were 8% off HSE06's."}, "notes": ["A carrier's mass is the harmonic mean over directions.", "The distance to the next band is the least at one k-point, among the states within 0.1 eV of the edge.", "Values are capped at 50 mₑ. A heavier mass is only rough, and the interpolation's noise can make it far too light.", "The remaining notes are on the crystal's structure and ground state.", "r²SCAN puts Cu's and Ag's filled d levels too high, so such a compound's gap is typically 1 to 2 eV too narrow, and can close."], "structure": {"cell": {"a": 4.515, "b": 7.546, "c": 5.459, "beta": 98.75}, "sites": [["Ag", "2i", 0, 0.2561, 0], ["Ba", "1g", 0.5, 0, 0.5], ["Ge", "1h", 0.5, 0.5, 0.5], ["F", "2m", 0.0435, 0, 0.7584], ["F", "2n", 0.1518, 0.5, 0.2909], ["F", "4o", 0.375, 0.3253, 0.6883]], "relaxed_in": "r²SCAN", "starting_structure": "a calculated one from the Alexandria database"}, "values": {"electron_mass_mₑ": 0.55, "electron_masses_by_direction_mₑ": {"at 5° from the normal to the ab plane": 0.51, "along b": 0.52, "at 5° from a": 0.62}, "electron_density_of_states_mass_mₑ": 0.55, "effective_density_of_conduction_states_at_300_K_per_cm3": 1e+19, "conduction_bottom_at": "Γ", "distance_to_the_next_conduction_band_eV": 2.51, "hole_mass_mₑ": 8.4, "hole_masses_by_direction_mₑ": {"along b": 3.3, "at 9° from c": 28, "at 9° from the normal to the bc plane": "over 50"}, "hole_density_of_states_mass_mₑ": 10, "effective_density_of_valence_states_at_300_K_per_cm3": 8.4e+20, "valence_top_at": "Γ", "distance_to_the_next_valence_band_eV": 0.35}, "ground_state": {"method": "r²SCAN", "program": "dft", "energy_above_hull_meV_per_atom": 87, "magnetic_order": "none"}, "notes_on_the_results": {"notes": ["Holes, whose edge lies at Γ: 3.28 mₑ along b, 28.0 at 9° from c and 52 at 9° from the normal to the bc plane, with a harmonic mean of 8.35. Their density-of-states mass, with all bands and valleys, is 10.4 mₑ. At the edge's own wavevector, the next band lies 0.52 eV lower. Among the states within 0.1 eV of the edge, that vertical distance falls to about 0.35 eV."]}, "run_times": {"this_property": ["r²SCAN single point with band energies, 5 runs (12 atoms, 48 k-points): from 9 s (bands at 93 k-points) to 19 s (bands at 320 k-points) on 16 vCPUs (AMD EPYC), summing to 60 s.", "BoltzTraP2, band interpolation and Boltzmann transport (12 atoms, 3 bands, 495 irreducible k-points): 7 s on 4 vCPUs (AMD EPYC).", "Together these used 16 vCPU-minutes."]}}